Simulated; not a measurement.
{"material": "amorphous AlN on Ge₇Sn", "family": "amorphous insulators on silicon, germanium and other cubic channels", "design": {"channel": "Ge7Sn", "host": "Al", "guest": null, "share": 0.2, "nitrogen": 1}, "what": "one periodic stack of amorphous AlN and Ge₇Sn(001), with two interfaces", "formula": "Al95Sn12Ge76N105O", "method": "A stack is periodic, with two abrupt interfaces on Ge₇Sn(001), and has no native oxide, interlayer, hydrogen or fixed charge. The insulator has just enough extra anions to take the electrons of the faces' cut bonds. The channel is an unstrained, ordered cell of eight atoms, and not a random alloy. The insulator was melted and quenched between the faces by the learned potential PET-MAD, with every mass set to 25 u, under restraints that keep the channel whole, its back bonds free of anions, the anions apart and the film unpolarised. Then r²SCAN relaxed it for up to about eight steps at one k-point, with the channel's inner planes held, and lined up the two sides by the potentials at their atoms. The insulator's edges are medians over 6 cells of the glass alone, which PET-MAD quenched and r²SCAN relaxed. They are from PBE0 with 1/ε∞ of exact exchange, in one snapshot of PET-MAD's zero-point and 300 K vibrations. The channel's edges are HSE06's at r²SCAN's lattice, with the valence edge raised as spin–orbit coupling raises r²SCAN's. The code is our DFT code, but for the channel's lattice and spin–orbit shift and the glass's ε∞, which are VASP's.", "check_against_measurements": {"summary": "This method failed its check, against internal photoemission from one group on 12 channels and photoemission from seven groups on silicon. Between channels, a change in the insulator's conduction edge over the channel's valence edge was 0.68 eV off (root mean square), where 0.5 was allowed and predicting no change gives 0.70. A change of insulator was 0.69 eV off for electrons, against 0.64, and 0.87 for holes, against 0.92. Without silica, both were about twice as far off as predicting no change. Against internal photoemission, the conduction edges of insulators other than silica lay 0.5 eV too low on silicon, on average, and 0.5 eV too high on germanium. Barriers for holes were 0.7 eV too high on average, and Al₂O₃'s and HfO₂'s on silicon 0.9 to 2.3 eV too high. Nine of the alloy channels weren't compared, SiGe among them. The channel's gap, which the barrier for electrons subtracts, is unchecked, as are the density, the permittivity and the bonds.", "properties": {}}, "caveats": ["The potential feels no long-range field, and it sets where the ions near the interface end up, and so the interface's dipole. Melting eight pairs again in r²SCAN moved their mean barriers by up to 0.7 eV, and the standard errors leave that out.", "A stack has a gap if r²SCAN gives it over 0.3 eV at its one k-point. The others are averaged in, and the mean is unsound if they are the majority.", "By our own rule, a cell is partly crystallised if its cations' strongest Bragg peak is over half a perfect crystal's. Glassy ones have 0.15 to 0.4 of it, and some lie between.", "The hybrid's gaps of these glasses can miss those of real films by about 2 eV either way. Silica's is 9.9 eV against a measured 8.9 (Afanas'ev and Stesmans, 2000)."], "caution": "Some of these results are doubtful; see the notes after them.", "this_stack": {"electron_barrier_ev": null, "hole_barrier_ev": null, "r2scan_gap_at_one_k_point_ev": 0.068}, "mean_of_all_stacks": {"electron_barrier_ev": null, "hole_barrier_ev": null, "percent_with_a_gap": 0.0}, "partly_crystallised": false, "strongest_bragg_peak_of_the_cations": 0.183, "mean_atom_of_the_channel_faces": {"bonds_to_insulator_anions": 1.688, "bonds_to_insulator_cations": 0.25, "bonds_along_the_face": 0.375, "share_with_under_four_bonds": 0.0}, "largest_force_left_ev_angstrom": 0.077, "quench_ps": 13.8, "structure_from_learned_potential": {"lattice_angstrom": [[11.592, 0.0, 0.0], [0.0, 11.592, 0.0], [0.0, 0.0, 34.542]], "sites_fractional": [["Ge", 0.0709, 0.0242, 0.4225], ["Ge", 0.1986, 0.2014, 0.4192], ["Ge", 0.0144, 0.4691, 0.4306], ["Ge", 0.2893, 0.7957, 0.429], ["Ge", 0.5131, 0.9755, 0.4244], ["Ge", 0.7877, 0.2808, 0.4159], ["Ge", 0.4982, 0.4893, 0.4326], ["Ge", 0.7591, 0.7831, 0.4308], ["Ge", 0.1278, 0.3677, 0.3786], ["Sn", 0.3947, 0.1378, 0.385], ["Ge", 0.1495, 0.8769, 0.3786], ["Sn", 0.3881, 0.6341, 0.384], ["Ge", 0.6321, 0.3848, 0.3781], ["Sn", 0.8968, 0.1124, 0.3804], ["Ge", 0.6345, 0.8637, 0.3775], ["Sn", 0.8918, 0.6328, 0.3897], ["Ge", 0.0056, 0.2543, 0.3342], ["Ge", 0.2627, 0.0077, 0.337], ["Ge", 0.0094, 0.7575, 0.3391], ["Ge", 0.2527, 0.4995, 0.3391], ["Ge", 0.5126, 0.2612, 0.3357], ["Ge", 0.7493, 0.9975, 0.3369], ["Ge", 0.5056, 0.7541, 0.3347], ["Ge", 0.7567, 0.5113, 0.3384], ["Ge", 0.125, 0.125, 0.295], ["Ge", 0.375, 0.375, 0.295], ["Ge", 0.125, 0.625, 0.295], ["Ge", 0.375, 0.875, 0.295], ["Ge", 0.625, 0.125, 0.295], ["Ge", 0.875, 0.375, 0.295], ["Ge", 0.625, 0.625, 0.295], ["Ge", 0.875, 0.875, 0.295], ["Ge", 0.0041, 0.9959, 0.2545], ["Ge", 0.2459, 0.2541, 0.2545], ["Ge", 0.0041, 0.4959, 0.2545], ["Ge", 0.2459, 0.7541, 0.2545], ["Ge", 0.5041, 0.9959, 0.2545], ["Ge", 0.7459, 0.2541, 0.2545], ["Ge", 0.5041, 0.4959, 0.2545], ["Ge", 0.7459, 0.7541, 0.2545], ["Ge", 0.125, 0.375, 0.2111], ["Sn", 0.375, 0.125, 0.2111], ["Ge", 0.125, 0.875, 0.2111], ["Sn", 0.375, 0.625, 0.2111], ["Ge", 0.625, 0.375, 0.2111], ["Sn", 0.875, 0.125, 0.2111], ["Ge", 0.625, 0.875, 0.2111], ["Sn", 0.875, 0.625, 0.2111], ["Ge", 0.0041, 0.2541, 0.1678], ["Ge", 0.2459, 0.9959, 0.1678], ["Ge", 0.0041, 0.7541, 0.1678], ["Ge", 0.2459, 0.4959, 0.1678], ["Ge", 0.5041, 0.2541, 0.1678], ["Ge", 0.7459, 0.9959, 0.1678], ["Ge", 0.5041, 0.7541, 0.1678], ["Ge", 0.7459, 0.4959, 0.1678], ["Ge", 0.125, 0.125, 0.1272], ["Ge", 0.375, 0.375, 0.1272], ["Ge", 0.125, 0.625, 0.1272], ["Ge", 0.375, 0.875, 0.1272], ["Ge", 0.625, 0.125, 0.1272], ["Ge", 0.875, 0.375, 0.1272], ["Ge", 0.625, 0.625, 0.1272], ["Ge", 0.875, 0.875, 0.1272], ["Ge", 0.0098, 0.9928, 0.0849], ["Ge", 0.2397, 0.2628, 0.0831], ["Ge", 0.9817, 0.5176, 0.0864], ["Ge", 0.2598, 0.7398, 0.0868], ["Ge", 0.4862, 0.0168, 0.0886], ["Ge", 0.7485, 0.2529, 0.0867], ["Ge", 0.5019, 0.4947, 0.0825], ["Ge", 0.7371, 0.7675, 0.0878], ["Ge", 0.1068, 0.4005, 0.0464], ["Sn", 0.3686, 0.1338, 0.0353], ["Ge", 0.1444, 0.8663, 0.0455], ["Sn", 0.3691, 0.6122, 0.0326], ["Ge", 0.6302, 0.3717, 0.0412], ["Sn", 0.8784, 0.1264, 0.0425], ["Ge", 0.611, 0.8969, 0.0505], ["Sn", 0.8673, 0.6702, 0.0359], ["Ge", 0.966, 0.3044, 0.0048], ["Ge", 0.2929, 0.9446, 0.9995], ["Ge", 0.0622, 0.7268, 0.9994], ["Ge", 0.1739, 0.5355, 0.9944], ["Ge", 0.5522, 0.2186, 0.9965], ["Ge", 0.7324, 0.0038, 0.0017], ["Ge", 0.4605, 0.81, 0.0095], ["Ge", 0.7257, 0.4875, 0.9866], ["Al", 0.1608, 0.6606, 0.5693], ["N", 0.8042, 0.9397, 0.7832], ["Al", 0.6884, 0.7672, 0.965], ["N", 0.6962, 0.1978, 0.4491], ["N", 0.5906, 0.5618, 0.727], ["Al", 0.9219, 0.7226, 0.6754], ["Al", 0.5319, 0.5684, 0.5895], ["O", 0.6225, 0.5818, 0.633], ["N", 0.3389, 0.835, 0.7404], ["N", 0.6345, 0.1129, 0.5585], ["Al", 0.7855, 0.1744, 0.5452], ["Al", 0.3413, 0.7189, 0.7016], ["N", 0.8166, 0.0457, 0.511], ["Al", 0.7419, 0.8587, 0.6647], ["N", 0.2046, 0.6513, 0.7155], ["N", 0.2728, 0.2199, 0.9115], ["N", 0.984, 0.0898, 0.7395], ["N", 0.8933, 0.3712, 0.444], ["N", 0.6855, 0.729, 0.9123], ["N", 0.261, 0.335, 0.5379], ["Al", 0.7541, 0.5932, 0.8969], ["Al", 0.9731, 0.1903, 0.6927], ["Al", 0.1122, 0.3706, 0.6486], ["N", 0.5005, 0.2941, 0.5111], ["N", 0.6001, 0.256, 0.7233], ["N", 0.0282, 0.7761, 0.7628], ["Al", 0.291, 0.8064, 0.8539], ["Al", 0.1187, 0.8239, 0.4998], ["N", 0.0788, 0.3553, 0.5975], ["N", 0.2044, 0.707, 0.8888], ["N", 0.6021, 0.344, 0.7969], ["N", 0.8282, 0.5926, 0.6865], ["N", 0.0039, 0.2776, 0.5166], ["Al", 0.0109, 0.2596, 0.8426], ["N", 0.1028, 0.4944, 0.4756], ["N", 0.7353, 0.6414, 0.9962], ["N", 0.3784, 0.9178, 0.4454], ["Al", 0.7465, 0.4509, 0.5537], ["Al", 0.7348, 0.0507, 0.4619], ["N", 0.5337, 0.2851, 0.948], ["N", 0.2607, 0.3739, 0.7488], ["Al", 0.6659, 0.2008, 0.927], ["Al", 0.1886, 0.8698, 0.6561], ["N", 0.4483, 0.7062, 0.5849], ["Al", 0.5683, 0.6418, 0.6807], ["Al", 0.8726, 0.8226, 0.7561], ["Al", 0.018, 0.2367, 0.5695], ["Al", 0.285, 0.5661, 0.9094], ["Al", 0.8891, 0.5079, 0.8448], ["Al", 0.9675, 0.2184, 0.9266], ["N", 0.8183, 0.9247, 0.4435], ["Al", 0.9227, 0.4626, 0.6975], ["Al", 0.1438, 0.6043, 0.6596], ["N", 0.3369, 0.8195, 0.6588], ["N", 0.0576, 0.2295, 0.9689], ["Al", 0.0744, 0.4195, 0.7862], ["Al", 0.3401, 0.7407, 0.5402], ["Al", 0.5618, 0.0666, 0.8583], ["Al", 0.1376, 0.3578, 0.5018], ["N", 0.1638, 0.9765, 0.6992], ["Al", 0.5941, 0.8145, 0.5001], ["N", 0.791, 0.8854, 0.9733], ["N", 0.8277, 0.7385, 0.6248], ["N", 0.2182, 0.4776, 0.8685], ["Al", 0.6172, 0.1909, 0.7725], ["N", 0.9591, 0.9138, 0.5869], ["N", 0.2113, 0.9974, 0.6203], ["N", 0.8713, 0.1867, 0.5917], ["Al", 0.9847, 0.9632, 0.7015], ["N", 0.1767, 0.4724, 0.9442], ["N", 0.2698, 0.5898, 0.5364], ["Al", 0.8776, 0.0811, 0.7828], ["Al", 0.0696, 0.4694, 0.8985], ["N", 0.8127, 0.6742, 0.7682], ["N", 0.1449, 0.9663, 0.8828], ["N", 0.4174, 0.6111, 0.6705], ["N", 0.0512, 0.3067, 0.8938], ["Al", 0.267, 0.1791, 0.5586], ["Al", 0.3855, 0.0681, 0.8027], ["N", 0.6014, 0.8007, 0.6775], ["N", 0.0159, 0.5024, 0.6547], ["N", 0.9119, 0.5182, 0.8991], ["N", 0.4267, 0.4447, 0.6022], ["N", 0.0047, 0.6265, 0.5731], ["Al", 0.1409, 0.0908, 0.738], ["N", 0.4109, 0.3077, 0.6701], ["N", 0.6721, 0.7153, 0.4699], ["N", 0.2272, 0.448, 0.6743], ["N", 0.6501, 0.1097, 0.9731], ["Al", 0.491, 0.1692, 0.5462], ["Al", 0.6767, 0.9933, 0.5287], ["N", 0.3793, 0.9177, 0.8242], ["N", 0.3928, 0.1794, 0.5927], ["N", 0.5283, 0.8147, 0.9607], ["N", 0.5512, 0.0682, 0.7989], ["Al", 0.5185, 0.2989, 0.8387], ["Al", 0.7621, 0.28, 0.7224], ["N", 0.263, 0.7124, 0.8075], ["N", 0.5881, 0.9771, 0.4788], ["N", 0.4506, 0.3578, 0.8817], ["Al", 0.2875, 0.4646, 0.572], ["Al", 0.4144, 0.9718, 0.4953], ["Al", 0.6569, 0.9352, 0.7997], ["N", 0.1874, 0.8194, 0.5517], ["N", 0.9658, 0.7825, 0.5023], ["Al", 0.8848, 0.3718, 0.4975], ["N", 0.7547, 0.3155, 0.5238], ["N", 0.4303, 0.0471, 0.6802], ["Al", 0.943, 0.6427, 0.523], ["N", 0.8119, 0.4468, 0.6041], ["Al", 0.9156, 0.8725, 0.9425], ["Al", 0.5116, 0.6998, 0.9202], ["Al", 0.774, 0.5827, 0.6346], ["N", 0.8629, 0.2997, 0.6807], ["N", 0.3834, 0.4889, 0.4712], ["N", 0.9776, 0.0649, 0.6594], ["Al", 0.2968, 0.3303, 0.864], ["Al", 0.1885, 0.4977, 0.7249], ["Al", 0.2633, 0.2582, 0.7845], ["Al", 0.9122, 0.9261, 0.4879], ["Al", 0.5002, 0.4549, 0.509], ["N", 0.2294, 0.6032, 0.6133], ["N", 0.0496, 0.8096, 0.955], ["N", 0.3683, 0.2262, 0.8246], ["Al", 0.7455, 0.8547, 0.885], ["N", 0.026, 0.4899, 0.741], ["Al", 0.2759, 0.3103, 0.6993], ["N", 0.5019, 0.9584, 0.6107], ["Al", 0.4702, 0.2953, 0.6189], ["N", 0.2268, 0.7357, 0.4726], ["N", 0.2016, 0.2339, 0.4716], ["N", 0.2845, 0.1008, 0.7592], ["N", 0.8675, 0.4084, 0.9802], ["N", 0.8385, 0.5285, 0.5146], ["Al", 0.7997, 0.2149, 0.8612], ["Al", 0.5212, 0.8435, 0.5739], ["N", 0.0638, 0.9924, 0.4771], ["N", 0.4357, 0.566, 0.9284], ["Al", 0.164, 0.3041, 0.9366], ["Al", 0.5131, 0.8455, 0.847], ["Al", 0.9805, 0.7621, 0.6048], ["Al", 0.121, 0.9577, 0.5751], ["Al", 0.7906, 0.8587, 0.5878], ["N", 0.6434, 0.9319, 0.8563], ["Al", 0.6936, 0.6732, 0.8039], ["N", 0.8678, 0.8541, 0.7009], ["N", 0.8665, 0.3478, 0.8353], ["N", 0.2852, 0.9355, 0.9452], ["Al", 0.6426, 0.3005, 0.485], ["N", 0.1216, 0.1101, 0.5546], ["Al", 0.1624, 0.8394, 0.9187], ["Al", 0.974, 0.6272, 0.7721], ["Al", 0.5244, 0.4357, 0.9223], ["Al", 0.3276, 0.9851, 0.7186], ["Al", 0.2658, 0.0574, 0.9045], ["Al", 0.1357, 0.0858, 0.6563], ["Al", 0.7688, 0.3482, 0.7933], ["Al", 0.3718, 0.0456, 0.6231], ["N", 0.4431, 0.0586, 0.8983], ["N", 0.122, 0.2857, 0.8079], ["N", 0.6061, 0.5323, 0.5429], ["Al", 0.3474, 0.2604, 0.4965], ["Al", 0.4322, 0.2196, 0.912], ["N", 0.6721, 0.8482, 0.5504], ["N", 0.8187, 0.2406, 0.9161], ["Al", 0.8944, 0.0406, 0.6158], ["N", 0.4502, 0.8419, 0.5233], ["Al", 0.5939, 0.4134, 0.7457], ["Al", 0.1851, 0.755, 0.7578], ["Al", 0.4386, 0.9142, 0.9252], ["N", 0.4315, 0.7962, 0.8878], ["N", 0.7494, 0.9733, 0.6254], ["Al", 0.4016, 0.7971, 0.7864], ["Al", 0.7869, 0.2899, 0.6283], ["Al", 0.2438, 0.5763, 0.483], ["Al", 0.6266, 0.0696, 0.6105], ["N", 0.7787, 0.1983, 0.7707], ["N", 0.8892, 0.9063, 0.8927], ["Al", 0.8343, 0.4025, 0.9269], ["Al", 0.7467, 0.5767, 0.7319], ["Al", 0.994, 0.9895, 0.8655], ["Al", 0.0892, 0.1368, 0.5016], ["Al", 0.9781, 0.4824, 0.6022], ["N", 0.6871, 0.475, 0.931], ["N", 0.6197, 0.2207, 0.6349], ["N", 0.0678, 0.7575, 0.6514], ["N", 0.6167, 0.4572, 0.4676], ["N", 0.3659, 0.1054, 0.5182], ["N", 0.7498, 0.5896, 0.8438], ["N", 0.0301, 0.5508, 0.8182], ["Al", 0.3763, 0.4659, 0.6558], ["Al", 0.4859, 0.8955, 0.661], ["N", 0.5684, 0.7793, 0.8009], ["Al", 0.5209, 0.1963, 0.6824], ["N", 0.9281, 0.1172, 0.8404], ["Al", 0.1748, 0.6118, 0.8402], ["Al", 0.6958, 0.5755, 0.4931], ["N", 0.1364, 0.2276, 0.6828], ["N", 0.6394, 0.1981, 0.8706], ["Al", 0.3575, 0.6905, 0.6272], ["N", 0.7753, 0.4243, 0.7463]]}, "structure_after_r2scan": {"lattice_angstrom": [[11.592, 0.0, 0.0], [0.0, 11.592, 0.0], [0.0, 0.0, 34.542]], "sites_fractional": [["Ge", 0.0603, 0.016, 0.4231], ["Ge", 0.1909, 0.1891, 0.4204], ["Ge", 0.0053, 0.4546, 0.4312], ["Ge", 0.2745, 0.7877, 0.4293], ["Ge", 0.5017, 0.9611, 0.4267], ["Ge", 0.7762, 0.2725, 0.4176], ["Ge", 0.486, 0.4901, 0.4355], ["Ge", 0.7466, 0.7718, 0.4324], ["Ge", 0.1222, 0.3579, 0.3784], ["Sn", 0.3901, 0.1299, 0.3859], ["Ge", 0.1413, 0.8734, 0.3771], ["Sn", 0.377, 0.6282, 0.3826], ["Ge", 0.6363, 0.3799, 0.3753], ["Sn", 0.8889, 0.1068, 0.3801], ["Ge", 0.6272, 0.857, 0.3779], ["Sn", 0.8871, 0.6279, 0.3907], ["Ge", 0.9994, 0.2484, 0.3344], ["Ge", 0.2592, 0.0039, 0.3369], ["Ge", 0.0047, 0.7521, 0.3389], ["Ge", 0.2452, 0.4919, 0.3387], ["Ge", 0.5073, 0.2577, 0.3366], ["Ge", 0.7434, 0.9917, 0.3373], ["Ge", 0.5009, 0.7495, 0.3348], ["Ge", 0.7569, 0.5108, 0.3379], ["Ge", 0.125, 0.125, 0.295], ["Ge", 0.375, 0.375, 0.295], ["Ge", 0.125, 0.625, 0.295], ["Ge", 0.375, 0.875, 0.295], ["Ge", 0.625, 0.125, 0.295], ["Ge", 0.875, 0.375, 0.295], ["Ge", 0.625, 0.625, 0.295], ["Ge", 0.875, 0.875, 0.295], ["Ge", 0.0041, 0.9959, 0.2545], ["Ge", 0.2459, 0.2541, 0.2545], ["Ge", 0.0041, 0.4959, 0.2545], ["Ge", 0.2459, 0.7541, 0.2545], ["Ge", 0.5041, 0.9959, 0.2545], ["Ge", 0.7459, 0.2541, 0.2545], ["Ge", 0.5041, 0.4959, 0.2545], ["Ge", 0.7459, 0.7541, 0.2545], ["Ge", 0.125, 0.375, 0.2111], ["Sn", 0.375, 0.125, 0.2111], ["Ge", 0.125, 0.875, 0.2111], ["Sn", 0.375, 0.625, 0.2111], ["Ge", 0.625, 0.375, 0.2111], ["Sn", 0.875, 0.125, 0.2111], ["Ge", 0.625, 0.875, 0.2111], ["Sn", 0.875, 0.625, 0.2111], ["Ge", 0.0041, 0.2541, 0.1678], ["Ge", 0.2459, 0.9959, 0.1678], ["Ge", 0.0041, 0.7541, 0.1678], ["Ge", 0.2459, 0.4959, 0.1678], ["Ge", 0.5041, 0.2541, 0.1678], ["Ge", 0.7459, 0.9959, 0.1678], ["Ge", 0.5041, 0.7541, 0.1678], ["Ge", 0.7459, 0.4959, 0.1678], ["Ge", 0.125, 0.125, 0.1272], ["Ge", 0.375, 0.375, 0.1272], ["Ge", 0.125, 0.625, 0.1272], ["Ge", 0.375, 0.875, 0.1272], ["Ge", 0.625, 0.125, 0.1272], ["Ge", 0.875, 0.375, 0.1272], ["Ge", 0.625, 0.625, 0.1272], ["Ge", 0.875, 0.875, 0.1272], ["Ge", 0.0096, 0.9911, 0.0853], ["Ge", 0.2397, 0.2605, 0.0834], ["Ge", 0.9822, 0.5138, 0.0865], ["Ge", 0.2591, 0.7384, 0.0872], ["Ge", 0.4868, 0.0144, 0.0887], ["Ge", 0.7495, 0.2496, 0.0868], ["Ge", 0.5014, 0.4915, 0.0826], ["Ge", 0.7388, 0.7642, 0.0878], ["Ge", 0.1021, 0.3898, 0.0467], ["Sn", 0.3608, 0.1243, 0.0353], ["Ge", 0.138, 0.8587, 0.046], ["Sn", 0.364, 0.6047, 0.033], ["Ge", 0.6265, 0.3626, 0.0417], ["Sn", 0.8733, 0.1162, 0.0423], ["Ge", 0.6059, 0.8877, 0.051], ["Sn", 0.8622, 0.6587, 0.0357], ["Ge", 0.963, 0.2914, 0.005], ["Ge", 0.2862, 0.9325, 0.9998], ["Ge", 0.0569, 0.7151, 0.0002], ["Ge", 0.1698, 0.5235, 0.9951], ["Ge", 0.5449, 0.2086, 0.9978], ["Ge", 0.725, 0.9912, 0.0026], ["Ge", 0.4551, 0.8007, 0.01], ["Ge", 0.7226, 0.4725, 0.9864], ["Al", 0.1432, 0.6493, 0.5703], ["N", 0.7938, 0.922, 0.7849], ["Al", 0.6801, 0.7526, 0.9661], ["N", 0.6838, 0.1861, 0.4494], ["N", 0.5777, 0.5442, 0.7276], ["Al", 0.9082, 0.7075, 0.6778], ["Al", 0.5169, 0.5516, 0.5912], ["O", 0.6087, 0.5659, 0.6339], ["N", 0.3276, 0.8184, 0.741], ["N", 0.619, 0.0992, 0.5595], ["Al", 0.7695, 0.1613, 0.5469], ["Al", 0.3284, 0.7033, 0.7024], ["N", 0.8015, 0.0336, 0.512], ["Al", 0.7274, 0.8424, 0.6659], ["N", 0.1906, 0.6371, 0.7151], ["N", 0.2658, 0.2064, 0.9125], ["N", 0.9707, 0.0721, 0.7411], ["N", 0.8813, 0.3617, 0.4451], ["N", 0.6769, 0.7107, 0.9136], ["N", 0.2491, 0.3216, 0.5385], ["Al", 0.7481, 0.5767, 0.8975], ["Al", 0.9633, 0.1769, 0.6944], ["Al", 0.0983, 0.3567, 0.648], ["N", 0.4846, 0.279, 0.5112], ["N", 0.5874, 0.2394, 0.7247], ["N", 0.0176, 0.7574, 0.7627], ["Al", 0.287, 0.7822, 0.8543], ["Al", 0.1041, 0.8106, 0.5009], ["N", 0.0668, 0.3468, 0.5961], ["N", 0.1953, 0.692, 0.8886], ["N", 0.5905, 0.3276, 0.798], ["N", 0.8145, 0.5767, 0.6871], ["N", 0.9909, 0.2647, 0.5168], ["Al", 0.9987, 0.2437, 0.843], ["N", 0.0961, 0.4772, 0.4745], ["N", 0.7299, 0.6267, 0.9963], ["N", 0.3645, 0.9078, 0.4463], ["Al", 0.7322, 0.437, 0.555], ["Al", 0.7213, 0.0386, 0.4631], ["N", 0.5259, 0.2722, 0.9491], ["N", 0.2364, 0.3583, 0.7501], ["Al", 0.6598, 0.1894, 0.9285], ["Al", 0.1739, 0.8539, 0.6584], ["N", 0.4349, 0.6907, 0.5861], ["Al", 0.5546, 0.6256, 0.6819], ["Al", 0.8612, 0.8051, 0.7576], ["Al", 0.0027, 0.2248, 0.5704], ["Al", 0.2774, 0.5509, 0.91], ["Al", 0.8821, 0.4909, 0.8448], ["Al", 0.9631, 0.1984, 0.9265], ["N", 0.8045, 0.9134, 0.4445], ["Al", 0.9094, 0.4465, 0.6979], ["Al", 0.1291, 0.5898, 0.6601], ["N", 0.3221, 0.8036, 0.6594], ["N", 0.0517, 0.214, 0.969], ["Al", 0.0716, 0.3969, 0.7837], ["Al", 0.3275, 0.7253, 0.5438], ["Al", 0.5553, 0.0513, 0.8606], ["Al", 0.1261, 0.3444, 0.5031], ["N", 0.1497, 0.961, 0.7013], ["Al", 0.5798, 0.7986, 0.502], ["N", 0.7819, 0.8725, 0.9737], ["N", 0.8111, 0.7249, 0.6261], ["N", 0.2112, 0.4612, 0.8689], ["Al", 0.6049, 0.1749, 0.7743], ["N", 0.9432, 0.9003, 0.5881], ["N", 0.1952, 0.9821, 0.6222], ["N", 0.8568, 0.1736, 0.5928], ["Al", 0.9678, 0.9494, 0.7025], ["N", 0.1699, 0.4592, 0.9447], ["N", 0.2515, 0.5791, 0.5372], ["Al", 0.8641, 0.065, 0.7849], ["Al", 0.0623, 0.4535, 0.8987], ["N", 0.8024, 0.6566, 0.7684], ["N", 0.1296, 0.9597, 0.8859], ["N", 0.4038, 0.5953, 0.6713], ["N", 0.044, 0.2916, 0.8941], ["Al", 0.2507, 0.1664, 0.5609], ["Al", 0.3754, 0.0507, 0.8053], ["N", 0.5865, 0.7848, 0.678], ["N", 0.0013, 0.4875, 0.6547], ["N", 0.9062, 0.503, 0.8991], ["N", 0.4107, 0.4293, 0.6035], ["N", 0.9871, 0.6164, 0.5742], ["Al", 0.1247, 0.0553, 0.7457], ["N", 0.3942, 0.2921, 0.672], ["N", 0.6568, 0.7003, 0.4704], ["N", 0.2126, 0.435, 0.6743], ["N", 0.645, 0.1012, 0.9752], ["Al", 0.4753, 0.1546, 0.5481], ["Al", 0.6624, 0.9794, 0.5301], ["N", 0.3681, 0.8981, 0.825], ["N", 0.3767, 0.1646, 0.5942], ["N", 0.5211, 0.8029, 0.9608], ["N", 0.5408, 0.0523, 0.8012], ["Al", 0.5091, 0.2819, 0.8399], ["Al", 0.7494, 0.2626, 0.7239], ["N", 0.2551, 0.6918, 0.8075], ["N", 0.5742, 0.9629, 0.4797], ["N", 0.4434, 0.3419, 0.8828], ["Al", 0.2692, 0.4527, 0.574], ["Al", 0.3992, 0.9564, 0.4972], ["Al", 0.6467, 0.9193, 0.8014], ["N", 0.1727, 0.8073, 0.5522], ["N", 0.9503, 0.7707, 0.5024], ["Al", 0.8715, 0.3592, 0.4989], ["N", 0.7408, 0.3019, 0.5245], ["N", 0.4148, 0.0315, 0.6811], ["Al", 0.9222, 0.6352, 0.5254], ["N", 0.7977, 0.4328, 0.6049], ["Al", 0.9066, 0.8564, 0.9432], ["Al", 0.505, 0.6845, 0.921], ["Al", 0.7596, 0.5686, 0.6359], ["N", 0.8493, 0.2841, 0.6818], ["N", 0.3755, 0.4945, 0.473], ["N", 0.9634, 0.0505, 0.661], ["Al", 0.2907, 0.315, 0.8657], ["Al", 0.1728, 0.4845, 0.7245], ["Al", 0.2484, 0.2389, 0.7857], ["Al", 0.8978, 0.9152, 0.4888], ["Al", 0.4849, 0.4406, 0.5105], ["N", 0.2141, 0.5903, 0.6134], ["N", 0.0419, 0.7957, 0.9556], ["N", 0.3559, 0.212, 0.8253], ["Al", 0.7351, 0.8368, 0.8863], ["N", 0.0127, 0.4727, 0.7404], ["Al", 0.2553, 0.296, 0.6998], ["N", 0.4861, 0.944, 0.6116], ["Al", 0.4535, 0.2798, 0.621], ["N", 0.2053, 0.7242, 0.4705], ["N", 0.1899, 0.2202, 0.4725], ["N", 0.2715, 0.0795, 0.7617], ["N", 0.8653, 0.3962, 0.9803], ["N", 0.8243, 0.5158, 0.5155], ["Al", 0.7899, 0.2, 0.8628], ["Al", 0.508, 0.8285, 0.5756], ["N", 0.0493, 0.9817, 0.477], ["N", 0.4284, 0.551, 0.9289], ["Al", 0.1568, 0.2903, 0.9373], ["Al", 0.504, 0.8291, 0.8479], ["Al", 0.9639, 0.7496, 0.607], ["Al", 0.1048, 0.9444, 0.5772], ["Al", 0.7756, 0.846, 0.5897], ["N", 0.6336, 0.9153, 0.8578], ["Al", 0.6856, 0.6586, 0.8049], ["N", 0.853, 0.8392, 0.7022], ["N", 0.8547, 0.3313, 0.8363], ["N", 0.277, 0.9206, 0.9456], ["Al", 0.6278, 0.2861, 0.4862], ["N", 0.106, 0.097, 0.5559], ["Al", 0.1526, 0.8264, 0.9188], ["Al", 0.9632, 0.6072, 0.7724], ["Al", 0.5173, 0.421, 0.923], ["Al", 0.3142, 0.9692, 0.7201], ["Al", 0.2552, 0.0445, 0.9063], ["Al", 0.1221, 0.0709, 0.6588], ["Al", 0.757, 0.331, 0.7947], ["Al", 0.3556, 0.0304, 0.6251], ["N", 0.4346, 0.0439, 0.8994], ["N", 0.1031, 0.2592, 0.8058], ["N", 0.5913, 0.5176, 0.5436], ["Al", 0.3325, 0.2404, 0.4985], ["Al", 0.4247, 0.2043, 0.9136], ["N", 0.6583, 0.834, 0.5514], ["N", 0.8134, 0.2249, 0.9173], ["Al", 0.8798, 0.0275, 0.6175], ["N", 0.4353, 0.8252, 0.5243], ["Al", 0.5844, 0.3974, 0.7475], ["Al", 0.1748, 0.7352, 0.7591], ["Al", 0.4293, 0.8987, 0.9254], ["N", 0.4232, 0.7786, 0.8884], ["N", 0.7344, 0.9595, 0.6267], ["Al", 0.3927, 0.7805, 0.7869], ["Al", 0.7723, 0.2752, 0.6301], ["Al", 0.2299, 0.5678, 0.4838], ["Al", 0.6108, 0.0553, 0.6122], ["N", 0.7663, 0.1815, 0.7717], ["N", 0.8799, 0.8852, 0.8932], ["Al", 0.8316, 0.386, 0.927], ["Al", 0.7342, 0.559, 0.7328], ["Al", 0.9807, 0.9763, 0.8679], ["Al", 0.075, 0.1242, 0.5029], ["Al", 0.9627, 0.4703, 0.6027], ["N", 0.6823, 0.4572, 0.9313], ["N", 0.6035, 0.2065, 0.6359], ["N", 0.0522, 0.743, 0.6527], ["N", 0.6034, 0.442, 0.4681], ["N", 0.3508, 0.0898, 0.5201], ["N", 0.7438, 0.5756, 0.8445], ["N", 0.0239, 0.5294, 0.8173], ["Al", 0.363, 0.4498, 0.6578], ["Al", 0.4707, 0.8793, 0.6621], ["N", 0.5594, 0.764, 0.8015], ["Al", 0.5052, 0.1813, 0.6845], ["N", 0.9142, 0.101, 0.842], ["Al", 0.1653, 0.5928, 0.84], ["Al", 0.6809, 0.5604, 0.4945], ["N", 0.1201, 0.2186, 0.6798], ["N", 0.6312, 0.1838, 0.8722], ["Al", 0.343, 0.6742, 0.6285], ["N", 0.761, 0.4071, 0.7475]]}, "definitions": "The barrier for holes is the channel's valence edge less the insulator's, and that for electrons is the insulator's conduction edge less the channel's. By our own rule, the glass's valence edge passes over one filled level for every 20 anions, which in oxides usually puts it 0.2 to 0.7 eV under the highest, and with nitrogen can put it further. Its conduction edge passes over up to as many empty levels that are spread over fewer than ten atoms.", "notes_on_the_results": {"caveats": ["The channel has next to no gap in this calculation, and any that the real one has would lower the barrier for electrons."], "why_null": "Most of this design's stacks have no gap, so charge can cross their interfaces and pin the line-up. The mean barriers are left null, as are those of each stack with no gap."}, "run_times": ["r²SCAN and HSE06 on the channel's crystal in our DFT code (8 atoms): 55 s on 16 vCPUs (Intel Xeon).", "melt, quench and vibrations of the glass with PET-MAD, 6 runs (142 atoms): 3,089 to 3,964 s each on 4 vCPUs (AMD EPYC).", "r²SCAN relaxation of the glass in our DFT code, 6 runs (142 atoms): 77 to 174 s each on 16 vCPUs (AMD EPYC, Intel Xeon).", "levels of the glass in our DFT code, once with HSE06 and twice with dielectric-dependent PBE0, 6 runs (142 atoms): 147 to 551 s each on 16 vCPUs (AMD EPYC, Intel Xeon).", "melt and quench of the insulator on the channel with PET-MAD, 10 runs (289 atoms): 606 to 1,936 s each on 16 vCPUs (AMD EPYC, Intel Xeon).", "r²SCAN relaxation of the stack in our DFT code, 10 runs (289 atoms): 290 to 806 s each on 16 vCPUs (AMD EPYC, Intel Xeon)."]}